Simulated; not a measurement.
{"formula": "NaSbS2", "space_group": "C2/c", "property": "relaxed structure and ground state", "method": {"name": "MS2", "program": "VASP 6.6.1", "in_general": "The crystal is relaxed with density functional theory in VASP, a plane-wave PAW code, using MS2, a meta-GGA functional, with spin. DFT starts from a learned potential's guess (PET-MAD or PET-OMat) where that lies near the starting structure, and from the starting structure too where the guess goes far. A few collinear magnetic orders are tried wherever a moment survives, and the relaxation keeps the starting symmetry unless such an order lowers it. All this is at 0 K, for perfectly ordered crystals, without zero-point energy, spin–orbit coupling, a Hubbard U or long-range dispersion forces. VASP gives the energies, forces and stresses, and our own optimiser moves the atoms and the cell, with the stress corrected for the finite cutoff. In our tests, runs on one structure settled in states up to 0.17 eV per atom apart, and volumes were up to 8% too small.", "caveats": ["It was published in P-1, but has C2/c within 0.1 Å."]}, "caution": "Some of these results are doubtful; see the notes after them.", "structure": {"cell": {"a": 8.233, "b": 8.219, "c": 6.835, "beta": 124.52}, "sites": [["Na", "4e", 0, 0.1337, 0.25], ["Sb", "4e", 0, 0.6049, 0.25], ["S", "8f", 0.2216, 0.4107, 0.2402]], "relaxed_in": "MS2", "starting_structure": "a measured one from the Crystallography Open Database", "before_relaxation": {"space_group": "P-1", "cell": {"a": 5.825, "b": 5.828, "c": 6.833, "alpha": 113.46, "beta": 113.48, "gamma": 90.07}, "sites": [["Na", "2i", 0.1338, 0.3684, 0.2495], ["Sb", "2i", 0.3972, 0.1027, 0.75], ["S", "2i", 0.1907, 0.8681, 0.2594], ["S", "2i", 0.3681, 0.6909, 0.7601]]}}, "values": {"volume_Å3_per_atom": 23.82, "density_g_per_cm3": 3.64, "formation_energy_eV_per_atom": -0.753, "band_gap_eV": 1.03, "least_direct_gap_eV": 1.07, "magnetic_order": "none"}, "measured": ["Measured at an unlisted temperature, in space group P-1: a = 5.825 Å, b = 5.828 Å, c = 6.833 Å, α = 113.46°, β = 113.48° and γ = 90.07° (Zhurnal Strukturnoi Khimii 20, 148, 1979; COD 1530128). The relaxed volume is 0.6% smaller. The relaxed crystal is more symmetric than the measured one: its cell's shape differs by strains of up to 0.3%, and its atoms are displaced by up to 0.02 Å."], "notes_on_the_results": {"notes": ["Relaxed NaSbS₂: space group C2/c, 8 atoms in the primitive cell, 23.82 Å³ per atom, 3.64 g/cm³", "The crystal began in space group P-1 with 8 atoms in the primitive cell, and ended within 0.03 Å of this higher symmetry.", "Neighbours: Na has 6 S (4 at 2.91 and 2 at 2.94 Å) [NaS₆ octahedron, angles 79 to 102°]. Sb has 4 S (2 at 2.45 and 2 at 2.76 Å, the nearest two 99° apart) [SbS₄, with angles of 86, 91, 99 and 175°]. S has 2 Sb at 2.45 and 2.76 Å and 3 Na (2 at 2.91 and 1 at 2.94 Å). The shortest Sb–Sb distance is 3.83 Å and Na–Sb 3.87 Å.", "Formation energy: −0.753 eV per atom, from bcc Na (space group Im-3m), rhombohedral Sb (space group R-3m) and orthorhombic S₈ (space group Fddd).", "Magnetism: no moments survive from a start with parallel spins.", "Band gap (MS2): 1.03 eV, indirect, from the zone-boundary point k = (0, 1, 0) to a point near k = (0.93, 0, −0.59). The least direct gap is 1.07 eV, at the zone-boundary point k = (0, 1, 0). Here k is in the reciprocal axes of the conventional cell.", "With the PAW file Sb_sv_GW, MS2's forces can be rough on this run's grid, so the atoms' positions and the cell may be slightly off, and with them the gap and its edges' k-points."], "on_the_method": {"caveats": ["With the PAW file Sb_sv_GW, MS2's forces can be rough on this run's grid, so the atoms' positions and the cell may be slightly off, and with them the gap and its edges' k-points."]}}, "run_times": {"this_calculation": ["VASP, MS2 single point (8 atoms, 36 k-points, spin-polarised, light settings): 5.5 min on 4 vCPUs (Intel Xeon).", "The learned potential PET-OMat, finite-difference Hessian to precondition DFT's relaxation, 2 runs (8 atoms): 9 to 12 s each on 4 vCPUs (AMD EPYC).", "VASP, MS2 relaxation, 2 runs (8 atoms): 4.2 min (36 k-points, 5 steps) and 12 min (120 k-points, 7 steps) on 16 vCPUs (AMD EPYC).", "VASP, MS2 single point with band energies (8 atoms, 4×4×4 k-mesh, bands at 304 k-points): 10 min on 16 vCPUs (AMD EPYC).", "Together these used 7.4 vCPU-hours."]}}